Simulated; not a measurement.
{"formula": "Tb3WO6(BO3)", "space_group": "P6_3", "property": "surface energy and band edges", "of": {"face": "(1 0 -1 0)", "termination": "O, with O at 0.14 Å and O at 0.76 Å beneath it as cut"}, "method": {"name": "r²SCAN on a slab, with HSE06 for the band edges that are marked so", "program": "our DFT code", "known_error": "In our tests on ten faces, ionisation energies were on average 0.4 eV off in HSE06 and 0.8 in r²SCAN, and up to 1.1 and 1.7 too low (MgO), and seven faces' affinities 0.3 and 0.4 eV off on average, and up to 0.9 and 1.2; the surface energy is untested."}, "notes": ["The band edges are the crystal's own, and leave out the face's states in the gap.", "The cut breaks 13.2 Tb–O (2.36 to 2.50 Å) and 4.4 W–O (1.87 Å) bonds per nm², for the two new faces together.", "The band edges leave out the 4f levels of Tb, which may really lie in the gap and set the ionisation energy or the affinity.", "The slab is bare and stoichiometric. A learned potential (PET-OMat) chose its cut and starting positions, from which r²SCAN relaxed it, with its middle held. A reconstruction may have been missed.", "The values leave out spin–orbit coupling.", "The remaining notes are on the crystal's structure and ground state.", "Tb is calculated as trivalent, with its 4f electrons held in the core, so their moment and levels are left out. Its PAW file is pslibrary's, regenerated with an added f projector that was set by agreement with VASP.", "Tb's filled 4f level can really lie above the anions' bands, and narrow the gap greatly.", "The gap in r²SCAN is usually too narrow, unless a real 4f level lies inside it.", "The ground state's values with spin–orbit coupling are our DFT code's without it, plus the changes that VASP finds in r²SCAN, since our DFT code can't add it with our PAW files that hold 4f electrons in the core."], "structure": {"cell": {"a": 8.478, "c": 5.363}, "sites": [["Tb", "6c", 0.0833, 0.358, 0], ["W", "2b", "1/3", "2/3", 0.458], ["B", "2a", 0, 0, 0.3368], ["O", "6c", 0.0523, 0.181, 0.3462], ["O", "6c", 0.1337, 0.619, 0.2245], ["O", "6c", 0.1977, 0.7315, 0.6653]], "relaxed_in": "r²SCAN", "starting_structure": "a calculated one from the Materials Project", "slab": {"atoms": 84, "thickness_A": 22.0, "surface_cell": {"a": 5.36, "b": 8.48, "gamma": 90.0}}}, "values": {"surface_energy_J_per_m2": 1.44, "ionisation_energy_eV": 7.99, "electron_affinity_eV": 4.18, "ionisation_energy_hse06_eV": 8.77, "electron_affinity_hse06_eV": 3.88, "gap_at_face_eV": 2.64, "filled_surface_states_above_valence_top_eV": 1.16, "tensile_surface_stress_averaged_over_directions_N_per_m": -0.2, "outer_atoms_move_out_from_slab_middle_A": {"O": 0.03}}, "ground_state": {"method": "r²SCAN", "program": "our DFT code", "energy_above_hull_meV_per_atom": 3, "magnetic_order_without_4f_moments": "none"}, "notes_on_the_results": {"notes": ["Another cut of this face gives 1.51 J/m²."]}, "run_times": {"this_property": ["The learned potential PET-OMat, first guess at the structure, which DFT may not use (28 atoms): 9 s on 4 vCPUs (AMD EPYC).", "The learned potential PET-OMat, screening and relaxations of candidate slabs, 5 runs: from 3.0 min (at most 128 atoms, 1 face) to 15 min (at most 128 atoms, 8 faces) on 16 vCPUs (AMD EPYC), summing to 37 min.", "Our DFT code, r²SCAN relaxation in a fixed cell, 6 runs (6 k-points, cell with vacuum): from 20 s (56 atoms, 9 steps) to 2.3 min (140 atoms, 6 steps) on 16 vCPUs, summing to 7.2 min.", "Our DFT code, r²SCAN single point, 19 runs: from 10 s (56 atoms, 6 k-points, cell with vacuum) to 17 min (168 atoms, 36 k-points, cell with vacuum) on 16 vCPUs, summing to 63 min.", "Our DFT code, r²SCAN single point, 4 runs (28 atoms): from 40 s (48 k-points) to 64 s (36 k-points) on 4 vCPUs (Intel Xeon), summing to 3.5 min.", "Our DFT code, r²SCAN single point with band energies, 3 runs (cell with vacuum): from 92 s (84 atoms, 12 k-points, bands at 22 k-points) to 4.7 min (140 atoms, 8 k-points, bands at 18 k-points) on 16 vCPUs (Intel Xeon), summing to 8.4 min.", "Our DFT code, r²SCAN single point with band energies (28 atoms, 36 k-points, bands at 1 k-point): 36 s on 4 vCPUs (Intel Xeon).", "Our DFT code, HSE06 single point with band energies (28 atoms, 36 k-points, bands at 2 k-points): 2.0 min on 16 vCPUs (AMD EPYC).", "Our DFT code, HSE06 single point, 3 runs (cell with vacuum): from 11 min (56 atoms, 6 k-points) to 32 min (84 atoms, 3 k-points) on 16 vCPUs (AMD EPYC), summing to 54 min.", "Together these used 46 vCPU-hours.", "These runs were for 7 cuts of its faces together."]}}